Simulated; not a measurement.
{"formula": "C11H14N2O4", "space_group": "P2_1", "property": "relaxed structure and formation energy", "method": {"name": "r²SCAN+rVV10", "program": "dft", "known_error": "On molecular and organic crystals with hydrogen in our tests, none with a Hubbard U, it put 14 formation energies 0.1 eV per atom below their measured enthalpies, and made volumes 5% too small, on average. Its competing phases and elements may have used any of our builds. Put on one zero, their energies agreed within 0.13 meV per atom in nine of ten, but about one magnetic run in fifty ended in another state."}, "notes": ["The hull is built from a list of measured and predicted phases of these elements, in the same method. Most of those were relaxed by a learned potential and then loosely by DFT, which in a few left the potential's cell as it was.", "The formation energy leaves out zero-point energy, which matters with so much hydrogen, and in our tests those of compounds rich in N–H bonds lay 0.06 to 0.19 eV per atom below their measured enthalpies.", "The cohesive energy is relative to free atoms, and not to free molecules.", "An organic compound can lie far above the hull and still keep, since its bonds change only over high barriers.", "The groups are judged by their atoms' distances, and leave out bonds to metals.", "A label such as C1 counts that element's sites, in the structure's order.", "The formation energy is relative to graphite, H₂ molecules, O₂ molecules and N₂ molecules.", "Our list of phases has no other structure of this formula, so none was compared.", "In a crystal of molecules, the gap in r²SCAN+rVV10 was typically 35 to 45% narrower than by G₀W₀ in our tests."], "structure": {"cell": {"a": 3.999, "b": 15.918, "c": 8.391, "beta": 96.76}, "sites": [["C", "2a", -0.0134, 0, 0.301], ["C", "2a", 0.0131, 0.148, 0.364], ["C", "2a", 0.0633, 0.928, 0.2018], ["C", "2a", 0.0814, 0.0809, 0.2668], ["C", "2a", 0.1653, 0.6364, 0.499], ["C", "2a", 0.1767, 0.4863, 0.5617], ["C", "2a", 0.1992, 0.6631, 0.1133], ["C", "2a", 0.2492, 0.5519, 0.4659], ["C", "2a", 0.2825, 0.8855, 0.9625], ["C", "2a", 0.4135, 0.9295, 0.8239], ["C", "2a", 0.4262, 0.6879, 0.2645], ["H", "2a", 0.0094, 0.7112, 0.0813], ["H", "2a", 0.0726, 0.6031, 0.1276], ["H", "2a", 0.0573, 0.8483, 0.9253], ["H", "2a", 0.1648, 0.7572, 0.4276], ["H", "2a", 0.2165, 0.0934, 0.1653], ["H", "2a", 0.2437, 0.4227, 0.5316], ["H", "2a", 0.2168, 0.9684, 0.7596], ["H", "2a", 0.378, 0.5394, 0.3624], ["H", "2a", 0.3509, 0.6567, 0.0138], ["H", "2a", 0.373, 0.4694, 0.1321], ["H", "2a", 0.3746, 0.1415, 0.7084], ["H", "2a", 0.4711, 0.8448, 0.0279], ["H", "2a", 0.4508, 0.2477, 0.7538], ["H", "2a", 0.4959, 0.8835, 0.7406], ["O", "2a", 0.0111, 0.8549, 0.2347], ["O", "2a", 0.0655, 0.2913, 0.3987], ["O", "2a", 0.1965, 0.9515, 0.0699], ["O", "2a", 0.3109, 0.2332, 0.2101], ["N", "2a", 0.1358, 0.2284, 0.3216], ["N", "2a", 0.2512, 0.699, 0.4056]], "relaxed_in": "r²SCAN+rVV10", "before_relaxation": {"source": "a measured one from the Crystallography Open Database", "space_group": "P2_1", "cell": {"a": 4.236, "b": 16.18, "c": 8.489, "beta": 95.8}, "sites": [["C", "2a", 0.0073, 0, 0.3054], ["C", "2a", 0.0246, 0.1479, 0.3685], ["C", "2a", 0.0765, 0.9332, 0.2058], ["C", "2a", 0.0985, 0.0828, 0.2768], ["C", "2a", 0.144, 0.637, 0.4988], ["C", "2a", 0.1639, 0.4917, 0.5582], ["C", "2a", 0.212, 0.6614, 0.1174], ["C", "2a", 0.2314, 0.5517, 0.4633], ["C", "2a", 0.2913, 0.8848, 0.9686], ["C", "2a", 0.41, 0.9305, 0.8274], ["C", "2a", 0.414, 0.6866, 0.2654], ["H", "2a", 0.0571, 0.7035, 0.0891], ["H", "2a", 0.1069, 0.6103, 0.1355], ["H", "2a", 0.1084, 0.8507, 0.935], ["H", "2a", 0.1591, 0.7489, 0.4256], ["H", "2a", 0.2142, 0.0931, 0.1914], ["H", "2a", 0.2333, 0.439, 0.5348], ["H", "2a", 0.241, 0.9633, 0.776], ["H", "2a", 0.3342, 0.5403, 0.374], ["H", "2a", 0.3443, 0.6544, 0.0328], ["H", "2a", 0.4157, 0.4657, 0.1357], ["H", "2a", 0.4281, 0.1442, 0.7075], ["H", "2a", 0.4568, 0.8502, 0.0213], ["H", "2a", 0.4754, 0.2374, 0.7547], ["H", "2a", 0.4789, 0.891, 0.7537], ["O", "2a", 0.0236, 0.8615, 0.2385], ["O", "2a", 0.0866, 0.2907, 0.4012], ["O", "2a", 0.2035, 0.9539, 0.0756], ["O", "2a", 0.2988, 0.2335, 0.206], ["N", "2a", 0.1333, 0.2242, 0.319], ["N", "2a", 0.221, 0.6997, 0.4054]]}}, "values": {"formation_energy_eV_per_atom": -0.243, "energy_above_hull_meV_per_atom": 268, "cohesive_energy_eV_per_atom": 4.71, "band_gap_eV": 2.13, "gap_is_direct": true, "least_direct_gap_eV": 2.13, "density_g_per_cm3": 1.49, "volume_Å3_per_atom": 8.56, "magnetic_order": "none", "covalent_groups_of_non_metals_per_formula_unit": {"C11H14N2O4": 1}, "dimensions_of_bonding": 0, "is_polar": true, "nearest_neighbours_Å": {"H–N": 1.01, "C–H": 1.08, "C–O": 1.22, "O–N": 1.23, "C–N": 1.34, "C–C": 1.37}, "neighbours": {"C1": "3 C (1 at 1.38, 1 at 1.41 and 1 at 1.47 Å)", "C2 and C5": "2 C at 1.39 to 1.43 Å and 1 N at 1.34 to 1.43 Å", "C3": "2 O at 1.22 and 1.34 Å and 1 C at 1.47 Å", "C4, C6 and C8": "1 H at 1.08 Å and 2 C at 1.37 to 1.42 Å (C–C–C 121 to 122°)", "C7 and C10": "3 H at 1.09 Å and 1 C at 1.50 to 1.52 Å", "C9": "2 H at 1.09 Å (109° apart), 1 O at 1.45 Å and 1 C at 1.50 Å (O–C–C 106°)", "C11": "2 H at 1.09 Å (107° apart), 1 N at 1.45 Å and 1 C at 1.52 Å (N–C–C 114°)", "H1, H2, H3, H5, H6, H7, H8, H9, H10, H11, H12, H13 and H14": "1 C at 1.08 to 1.09 Å", "H4": "1 N at 1.01 Å, facing 1 O at 1.89 Å (N–H···O 128°)", "O1": "1 C at 1.22 Å", "O2 and O4": "1 N at 1.23 to 1.24 Å", "O3": "2 C at 1.34 and 1.45 Å (117° apart)", "N1": "2 O at 1.23 and 1.24 Å (122° apart) and 1 C at 1.43 Å", "N2": "1 H at 1.01 Å and 2 C at 1.34 and 1.45 Å (C–N–C 125°)"}, "lowest_mixture_of_other_formulas": [{"formula": "NH3·H2O", "space_group": "Pbca", "share_of_atoms": 0.452, "formation_energy_eV_per_atom": -0.675}, {"formula": "C", "share_of_atoms": 0.355}, {"formula": "H2O", "space_group": "R-3", "share_of_atoms": 0.194, "formation_energy_eV_per_atom": -1.067, "structure_is_from": "the Materials Project"}], "energy_above_that_mixture_meV_per_atom": 268}, "measured": ["Measured at 294 K: a = 4.236 Å, b = 16.180 Å, c = 8.489 Å and β = 95.80° (Li et al., Acta Crystallographica E, 2009; COD 2220818). The relaxed volume is 8.4% smaller. In the measured cell, the relaxed fractional coordinates put every atom but H within 0.13 Å of its measured place, and every H within 0.26 Å. A measured place of H is often rough, above all where it was found with X-rays, which hardly see H and put it too near the atom that it is bonded to. One C atom's nearest C in the measured crystal lies at 1.42 Å, and in the relaxed one those two lie 1.47 Å apart. One C atom's nearest N in the measured crystal lies at 1.40 Å, and in the relaxed one those two lie 1.43 Å apart. Either the calculation or the measurement may be at fault, since published coordinates are often much less sure than the cell."], "notes_on_the_results": {"notes": ["DFT reaches this structure both by itself and after a learned potential has taken the relaxation's first steps. No distortion of lower symmetry was looked for, except any that an order of spins or orbitals brings, so the crystal may be unstable against one.", "Its volume ends 8% smaller than in the measured structure from which it began. The calculation leaves out thermal and zero-point expansion.", "The strongest bonds, judged by their lengths, form separate C₁₁H₁₄O₄N₂ groups, and the shortest contact between those is H–H at 2.23 Å. Between atoms other than H it is O–N at 2.97 Å.", "No moments survive from a start with parallel spins.", "The band gap is direct, at the zone-boundary point k = (0.5, 0, 0). Here k is in the reciprocal axes of the conventional cell."]}, "run_times": {"relaxation_and_ground_state": ["The learned potential PET-MAD, first guess at the structure, which DFT may not use (62 atoms): 48 s on 4 vCPUs (AMD EPYC).", "r²SCAN+rVV10 single point, 2 runs (62 atoms, 16 k-points, spin-polarised): 17 to 22 s each on 16 vCPUs.", "r²SCAN+rVV10 relaxation, 5 runs (62 atoms): from 11 s (12 k-points, 6 steps) to 44 s (16 k-points, 14 steps) on 16 vCPUs, summing to 2.0 min.", "r²SCAN+rVV10 single point with band energies, 3 runs (62 atoms, 20 k-points): from 11 s (bands at 17 k-points) to 21 s (bands at 68 k-points) on 16 vCPUs, summing to 44 s.", "Together these used 58 vCPU-minutes."]}}